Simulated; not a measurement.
{"formula": "CdSiAsP", "space_group": "I2_12_12_1", "property": "point defect", "of": {"defect": "As vacancy"}, "method": {"name": "HSE06 supercell at one k-point, with the atoms held where r²SCAN left them after a search in PBEsol, and corrected for its size", "program": "VASP 6.6.1, with our DFT code for the band gap and the permittivities, and pydefect 0.10.1 for the correction", "known_error": "Seven anion vacancies' levels were 0.5 eV from measured ones on average."}, "notes": ["Charges from +3 to −3 were calculated, in a supercell of 48 atoms whose images lie 10.7 Å apart. There, at one mean-value k-point, away from Γ, VASP relaxed 20 defect structures with PBEsol, and then, with r²SCAN, the best at each charge that the defect held. A relaxation stops, often at its first step in the second functional, once it is predicted to gain under 4 meV more in the first or 8 meV in the second, and that gain is counted. One that runs out of steps may have up to 50 meV left. The size correction (after Kumagai and Oba) uses a static permittivity of 12.6 to 13.2 by axis.", "Only the nearest neighbours are listed, so longer bonds may be left out.", "The remaining notes are on the crystal's structure and ground state.", "The gap in r²SCAN is typically 20 to 30% too narrow, by our tests."], "caution": "Some of these results are doubtful; see the notes after them.", "structure": {"cell": {"a": 5.766, "b": 5.846, "c": 10.705}, "sites": [["Cd", "4c", 0, 0.25, 0.1173], ["Si", "4c", 0, 0.25, 0.6208], ["As", "4a", 0.2884, 0, 0.25], ["P", "4b", 0.25, 0.5485, 0]], "relaxed_in": "r²SCAN", "starting_structure": "a calculated one, made by putting other elements into a structure from the Materials Project or the Crystallography Open Database and relaxing it with the learned potential PET-OMat"}, "values": {"host_band_gap_eV": 1.85, "stable_charges": [3, 2, 1, 0, -1], "transition_levels": [{"charges": "+3/+2", "above_valence_band_eV": 0.13, "below_conduction_band_eV": 1.71}, {"charges": "+2/+1", "above_valence_band_eV": 0.14, "below_conduction_band_eV": 1.71}, {"charges": "+1/0", "above_valence_band_eV": 0.58, "below_conduction_band_eV": 1.27}, {"charges": "0/-1", "above_valence_band_eV": 0.84, "below_conduction_band_eV": 1.01}]}, "ground_state": {"method": "r²SCAN", "program": "our DFT code", "energy_above_hull_meV_per_atom": 6, "magnetic_order": "none"}, "notes_on_the_results": {"notes": ["VASP then ran HSE06 on seven of the defect's structures and on the perfect cell, with the atoms held. Those are the states that were stable in r²SCAN or might become so, and the hybrid hasn't tested any other charge. The valence-band top is the perfect cell's highest level, moved by r²SCAN's step from its k-point to the true top, and the gap of 1.8 eV is HSE06's by our DFT code.", "As the Fermi level rises through the gap, the defect's charge goes from +3 to +2, then +1, then 0, then −1. (+3/+2) lies 0.13 eV above the valence-band top and 1.71 eV below the conduction-band bottom. (+2/+1) lies 0.14 eV above the valence-band top and 1.71 eV below the conduction-band bottom. (+1/0) lies 0.58 eV above the valence-band top and 1.27 eV below the conduction-band bottom. (0/−1) lies 0.84 eV above the valence-band top and 1.01 eV below the conduction-band bottom.", "Counting from the valence-band top, the study from r²SCAN's energies, in the same gap, has (+3/+1) at 0.06 eV; (+1/0) at 0.54 eV; (0/−1) at 0.86 eV.", "At a charge of +3, its 2 nearest Si (at first 2.35 Å away) move about 0.55 Å outwards, and its 2 nearest Cd (at first 2.63 Å away) move about 0.3 Å outwards. At a charge of +2, with one unpaired electron and 46% of the atoms' spin on one Si, its 2 nearest Si (at first 2.35 Å away) move by 0.1 to 0.5 Å outwards, and its 2 nearest Cd (at first 2.63 Å away) move about 0.25 Å outwards. At a charge of +1, its 2 nearest Si (at first 2.35 Å away) move about 0.1 Å inwards, and its 2 nearest Cd (at first 2.63 Å away) move about 0.05 Å outwards. At a charge of 0, with one unpaired electron and 53% of the atoms' spin on two Si and two P, one Cd atom nearby moves 1.3 Å towards the site, and then has 2 P at 2.85 to 2.92 Å, 2 Si at 2.86 to 2.97 Å, 1 As at 3.22 Å and 1 Cd at 3.40 Å. At a charge of −1, its 2 nearest Si (at first 2.35 Å away) move about 0.15 Å inwards, and its 2 nearest Cd (at first 2.63 Å away) move about 0.75 Å inwards.", "That near the valence-band top, and at so high a charge, (+3/+2) and (+2/+1) may not lie in the gap at all, given the error of the correction for the cell's size.", "The charge +2 is stable by only 0.01 eV, which is within this method's error, so it may not be stable at all."]}, "run_times": {"this_property": ["Our DFT code, r²SCAN single point (8 atoms, 72 k-points): 8 s on 4 vCPUs (AMD EPYC).", "Our DFT code, HSE06 single point with band energies (8 atoms, 75 k-points, bands at 5 k-points): 75 s on 16 vCPUs (AMD EPYC).", "Our DFT code, r²SCAN single point with band energies (8 atoms, 5×5×5 k-mesh, bands at 4 k-points): 13 s on 4 vCPUs (AMD EPYC).", "Our DFT code, r²SCAN DFPT Γ-point phonons, permittivity and Born charges with their ground state (8 atoms, 128 k-points, further k-points of its own for the field's response): 43 s on 16 vCPUs (AMD EPYC).", "pydefect, finite-size charge corrections, 29 runs: 2 to 4 s each on 4 vCPUs (AMD EPYC), summing to 83 s.", "Its runs, timed or not, include those on the perfect crystal, and the semilocal search for the defect's structures."]}}